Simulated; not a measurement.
{"formula": "AlAs", "space_group": "F-43m", "property": "the thermal expansion, the Grüneisen parameter, and the volume and bulk modulus when warm", "method": {"name": "quasi-harmonic phonons, starting from the crystal as relaxed in r²SCAN", "program": "The DFT code; the learned potential PET-OMAD; the learned potential PET-MAD; the learned potential PET-OMat", "settings": {"functional": "PBEsol", "axes": false}, "run_in": "PBEsol", "by_quantity": ["bulk modulus: PBEsol, Reuss's bound at 300 K, on the crystal relaxed again in that", "Grüneisen parameter, linear thermal expansion: PBEsol, quasi-harmonic to first order, at 300 K, on the crystal relaxed again in that", "heat capacity: PBEsol, quasi-harmonic to first order, at constant pressure, with the electrons' part, if any, at 300 K, on the crystal relaxed again in that", "mean linear thermal expansion: PBEsol, quasi-harmonic to first order, on the crystal relaxed again in that"], "in_general": "Phonons at a few wavevectors are calculated with the crystal pulled and pushed, after relaxing it in the chosen functional. Grüneisen's relation gives the expansion, at the volume of 0 K. Further anharmonicity and magnetic disorder are left out. For 50 simple crystals at 300 K, PBEsol and r²SCAN were typically 5–10% off measurement, and one time in ten a quarter off (Adachi, 2009; Corruccini and Gniewek, 1961; others). The DFT code gives the forces and stresses. Our own scripts take the compliance and the phonons by finite differences, and sum over the modes. Learned potentials, on structures that they relaxed, usually guide the choice of wavevectors and swelling.", "caveats": ["Learned potentials only chose its wavevectors and screened its stability.", "This first-order formula was chosen here over the full quasi-harmonic one because it matched measured expansions better, and this crystal may have been among those compared."]}, "caution": "Some of these results are doubtful; see the notes after them.", "structure": {"cell": {"a": 5.678}, "sites": [["Al", "4a", 0, 0, 0], ["As", "4c", 0.25, 0.25, 0.25]], "relaxed_in": "r²SCAN", "starting_structure": "a measured one from the Crystallography Open Database"}, "values": {"mean_linear_thermal_expansion_at_300_K_by_PBEsol_in_10⁻⁶/K": 4.0, "mean_linear_thermal_expansion_from_300_to_1000_K_by_PBEsol_in_10⁻⁶/K": 4.8, "mean_Grüneisen_parameter_at_300_K_by_PBEsol": 0.54, "thermal_pressure_coefficient_at_300_K_by_PBEsol_in_MPa/K": 0.86, "Reuss_bulk_modulus_at_300_K_by_PBEsol_in_GPa": "70.8 (and 72.3 at 0 K without vibrations)", "heat_capacity_at_constant_pressure_at_300_K_by_PBEsol_in_J/(K·mol_of_atoms)": 22.1, "volume_at_300_K_with_vibrations_by_PBEsol_in_Å³_per_atom": "22.98 (and 22.85 without them)", "mean_linear_thermal_expansion_at_300_K_in_the_full_quasi-harmonic_approximation_by_PBEsol_in_10⁻⁶/K": 4.1, "share_of_the_positive_part_of_the_expansion_at_300_K_that_modes_with_a_negative_Grüneisen_parameter_cancel_by_PBEsol_in_%": 33}, "notes_on_the_results": {"notes": ["Thermal expansion, quasi-harmonic to first order, in the DFT code with PBEsol, after relaxing the crystal again in that method, to 22.85 Å³ per atom. The phonons are frozen waves at 6 special wavevectors, in supercells of up to 12 atoms, with the crystal pulled and pushed by up to 0.8%. The wavevectors were chosen by the learned potentials PET-OMAD and PET-MAD, which give 3.7 and 5.0 × 10⁻⁶/K for the mean coefficient, on structures that the potentials relaxed and DFT didn't. In our tests such a set typically missed a denser one's mean coefficient by 1%, and one time in ten by 4%.", "At 300 K the mean linear coefficient is 4.0 × 10⁻⁶/K. The mean coefficient is 0.2 at 100 K, 2.9 at 200 K, 4.5 at 400 K, 4.7 at 500 K, 4.9 at 700 K, 5.1 at 1000 K and 5.1 at 1300 K, and averages 4.8 from 300 to 1000 K. The modes and the stiffness are kept as at 0 K, so a real crystal's coefficient usually rises further when hot.", "At 300 K the coefficient is the mean Grüneisen parameter, 0.54, times the heat capacity, 1.60 J/(K cm³), over three times the bulk modulus, 71.2 GPa by Reuss's bound, all at the volume that zero-point motion gives at 0 K. The first two multiply to the thermal pressure coefficient, by which the pressure rises at fixed volume: 0.86 MPa/K. The full quasi-harmonic approximation, which lets the crystal soften as it swells and here, as a simplification, takes each frequency as a straight line in the strain, gives 4.1 × 10⁻⁶/K, and in insulators tends to overshoot.", "The lowest third of the modes, at 94 cm⁻¹ on average and with 74% of their kinetic energy on As, have a Grüneisen parameter of −0.65, and add −1.8 × 10⁻⁶/K to the mean coefficient. For the middle third (253 cm⁻¹, 58% on As) those are 1.19 and 3.0, and for the highest (348 cm⁻¹, 82% on Al) 1.27 and 2.9. In our test, a finer set of wavevectors typically moved such a parameter by under 0.1, but by up to 0.4, and a frequency by up to 6%.", "Modes with a negative Grüneisen parameter, which stiffen as the crystal swells, take 1.9 × 10⁻⁶/K from the mean coefficient, which is 33% of what the rest adds. They lie at 91 cm⁻¹ on average, with 74% of their kinetic energy on As.", "Zero-point motion changes the static crystal's volume by +0.43%, and warming to 300 K by a further +0.15%, which makes 22.98 Å³ per atom. That takes the bulk modulus from the static crystal's 72.3 GPa to 70.8. The heat capacity at 300 K is 22.1 J/(K·mol of atoms) at constant volume, and 22.1 at constant pressure.", "The calculated modes' frequencies follow, in cm⁻¹ at the volume of 0 K, with each one's Grüneisen parameter under an even pressure in brackets. At q = (1/6, 1/6, 1/6), which stands for 7.4% of the zone: 2 × 45 (−0.46), 100 (1.05), 2 × 346 (1.22), 382 (1.04). At L, which stands for 3.7% of the zone: 2 × 70 (−1.61), 206 (0.83), 2 × 341 (1.38), 360 (1.15). At q = (1/2, 1/6, 1/6), which stands for 22.2% of the zone: 78 (−0.83), 92 (−0.17), 154 (0.98), 333 (1.42), 335 (1.43), 371 (1.04). At q = (1/2, 1/2, 1/6), which stands for 22.2% of the zone: 81 (−1.00), 107 (−0.21), 183 (0.87), 334 (1.47), 336 (1.41), 353 (1.16). At q = (5/6, 1/6, 1/6), which stands for 22.2% of the zone: 92 (−1.47), 116 (−0.69), 195 (1.13), 326 (1.61), 326 (1.60), 364 (1.04). At q = (5/6, 1/2, 1/6), which stands for 22.2% of the zone: 105 (−0.70), 128 (−0.36), 189 (1.07), 324 (1.50), 335 (1.53), 340 (1.25). Here q is in the reciprocal axes of the conventional cell.", "In DFT the crystal is stable at the wavevectors that were calculated, near the volume that zero-point motion gives it, and hasn't been tested elsewhere. It is stable throughout the zone in the learned potentials PET-OMAD, PET-MAD and PET-OMat, on structures that the potentials relaxed and DFT didn't. Left out are defects, melting and other changes of phase, and any anharmonicity beyond the modes' shift with strain."], "on_the_method": {"caveats": ["The wavevectors were chosen by the learned potentials PET-OMAD and PET-MAD, which give 3.7 and 5.0 × 10⁻⁶/K for the mean coefficient, on structures that the potentials relaxed and DFT didn't. In our tests such a set typically missed a denser one's mean coefficient by 1%, and one time in ten by 4%.", "For the middle third (253 cm⁻¹, 58% on As) those are 1.19 and 3.0, and for the highest (348 cm⁻¹, 82% on Al) 1.27 and 2.9. In our test, a finer set of wavevectors typically moved such a parameter by under 0.1, but by up to 0.4, and a frequency by up to 6%."]}}, "run_times": {"this_calculation": ["PBEsol single point, 46 runs: from 1 s (2 atoms, 6×6×6 k-mesh) to 26 s (12 atoms, 100 k-points) on 4 vCPUs (Intel Xeon), summing to 11 min.", "PBEsol relaxation (2 atoms, 6×6×6 k-mesh, 3 steps): 2 s on 4 vCPUs (Intel Xeon).", "The learned potential PET-OMAD, relaxation, and quasi-harmonic phonons in supercells (2-atom unit cell): 16 s on 4 vCPUs (AMD EPYC).", "The learned potential PET-MAD, relaxation, and quasi-harmonic phonons in supercells (2-atom unit cell): 22 s on 4 vCPUs (AMD EPYC).", "The learned potential PET-OMat, relaxation, and quasi-harmonic phonons in supercells (2-atom unit cell): 18 s on 4 vCPUs (AMD EPYC).", "Together these used 46 vCPU-minutes."]}}